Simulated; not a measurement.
{"formula": "Rb3FeS3", "space_group": "Cmce", "property": "orbital make-up of the electronic states", "method": {"name": "r²SCAN+rVV10, with Löwdin's projections of the states", "program": "our DFT code", "known_error": "In our tests on 61 crystals, our DFT code and VASP agreed within 0.05 eV on a centre and 1 point on a share nine times in ten, but another choice of orbitals often changes a share by 10 to 60% of itself, and typically moves a centre by 0.1 eV, or by 0.3 for an early metal's d and 0.7 for a metal's p."}, "notes": ["Our DFT code projects the states on free atoms' orbitals, made orthogonal by Löwdin's method, and our own script averages over energy, so counts and shares are approximate.", "A shell's centre is the mean energy of the middle 80% of its filled states, over all its element's atoms, and its marks are the means around their 10% and 90% points. Its count includes its share of the bonds, so a formally empty shell has one too.", "Energies are from the valence-band top, and states are counted down to −12 eV, or −17 for Rb 4p and S 3p. A shell may have gaps between its marks, so its centre is a mean and needn't be a level. Weight in a distant band can pull a mark far out, and the centre too.", "The shares of the highest filled and the lowest empty state are means over any states that are degenerate with them. Those within 0.3 eV can differ, since a flatter band nearby can outweigh that state.", "The rest of the states lies in shells that aren't named, such as most elements' outer s, or in no orbital, as between the atoms. Most metals' empty p shells aren't projected on, so their neighbours' counts and shares take in part of that weight.", "These states are calculated without spin–orbit coupling, which would split Rb 4p.", "The remaining notes are on the crystal's structure and ground state.", "Without a U, the gap in r²SCAN+rVV10 of a compound with moments on an open d shell can be several times too narrow.", "r²SCAN+rVV10 can choose the wrong magnetic order, or give one to a crystal that really has none."], "structure": {"cell": {"a": 18.753, "b": 6.902, "c": 12.905}, "sites": [["Rb", "8f", 0, 0.1318, 0.1835], ["Rb", "16g", 0.1774, 0.1479, 0.8745], ["Fe", "8d", 0.4215, 0, 0], ["S", "8f", 0, 0.2199, 0.4326], ["S", "16g", 0.1465, 0.142, 0.6217]], "relaxed_in": "r²SCAN+rVV10", "starting_structure": "a calculated one from the Materials Project"}, "values": {"filled_shells": {"Rb 4p": {"electrons_per_atom": 6.0, "centre_eV": -10.72, "lower_mark_eV": -11.2, "upper_mark_eV": -10.4}, "Fe 3d": {"electrons_per_atom": 6.2, "centre_eV": -3.59, "lower_mark_eV": -4.6, "upper_mark_eV": -1.0}, "S 3p": {"electrons_per_atom": 5.1, "centre_eV": -1.63, "lower_mark_eV": -3.7, "upper_mark_eV": -0.4}}, "shares_within_0.3_eV_of_the_valence_band_top_percent": {"S 3p": 81, "Fe 3d": 14, "the rest": 5}, "shares_within_0.3_eV_of_the_conduction_band_bottom_percent": {"Fe 3d": 75, "S 3p": 19, "the rest": 7}, "shares_of_the_highest_filled_state_percent": {"S 3p": 83, "Fe 3d": 13, "the rest": 4}, "shares_of_the_lowest_empty_state_percent": {"Fe 3d": 75, "S 3p": 17, "the rest": 8}}, "ground_state": {"method": "r²SCAN+rVV10", "program": "our DFT code", "energy_above_hull_meV_per_atom": 0, "magnetic_order": "antiferromagnetic"}, "notes_on_the_results": {"notes": ["The highest energy at which Rb 4p holds most of the states is −10.27 eV, and the next band begins 5.55 eV above that."]}, "run_times": {"this_property": ["Our DFT code, r²SCAN+rVV10 single point with density of states (56 atoms, 36 k-points, 120-point k-mesh for the density of states, spin-polarised): 11 min on 16 vCPUs (AMD EPYC)."]}}